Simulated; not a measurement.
{"material": "amorphous SiO₂/largely crystalline HfO₂ with an oxide layer of 50% Ce and 50% Gd, at 10.9×10¹⁴ cations/cm²", "family": "thinner and thicker dipole layers between amorphous silica and largely crystalline hafnia", "design": {"dopant": "Ce", "codopant": "Gd", "share": 50, "cations": 12}, "added_cations_1e14_per_cm2": {"Ce": 5.44, "Gd": 5.44}, "method": "Learned potentials made this structure. NEP89 quenched the two films, and PET-MAD relaxed them, and then, with every mass set to 25 u, melted the middle of the stack at 5000 K, held it at 3200 K for 4.5 ps, cooled it to 1400 K in 9 ps and then to 100 K, and relaxed it. r²SCAN in VASP at 420 eV (PAW, Γ point, dipole correction) then relaxed it for up to 12 steps, towards 0.12 eV/Å. Atoms tagged 0 stayed where the potentials put them, and those tagged 2 moved as one body. A threshold shift is the vacuum step of a blank, which is the same stack with a layer of HfO₂, less this stack's. The learned potential is poor for open 4f shells, so it melted Y in place of Gd, and only the DFT relaxation tells the two apart. There Gd is trivalent, with its 4f electrons held in the core, so their levels are left out of the gap. Our DFT code has no PAW file of Eu, Gd or Yb with 4f in the core, so VASP calculated these cells. The undoped ones are our DFT code's. The blank's layer has as many cations as this one. What HSE06 adds to the blank is taken from a blank with eight. No cell was tested for whether bonds still join the silica to the hafnia.", "check_against_measurements": "At this dose the method failed its check. With La, Al and Y, mean shifts from the blank were 0.37 V off, where predicting no shift gives 0.29, though the three came out in the measured order. From the stack with no layer, which wasn't the check's zero, they were 0.20 V off. The measured values were interpolated or scaled from other doses, and the other elements and quantities are unchecked at this one. No measured shift was compared for Ce. Measured with Gd alone, in other stacks: about −0.35 V from a cap of unknown dose, though +0.11 V without the gate's silicon overlayer (Caraveo-Frescas et al., Applied Physics Letters, 2012).", "limits": "There is no silicon channel, gate metal or fixed charge, and the layer was put at the interface by hand. The potentials have no explicit long-range electrostatics. PET-MAD's energies favour large dipoles more than r²SCAN's do, so it probably exaggerates differences between layers. The slab's free faces can set its gap. The melt's height is fixed by an assumed volume for each oxide, which the added thickness mostly repeats.", "note": "This is one small glass. Its step scatters from glass to glass by 0.6 to 1.2 V, depending on the layer, so only the mean of many is a prediction. A state's shares are of its weight inside VASP's PAW spheres, and another division would give other shares.", "zero_of_the_shifts": "The blank only adds HfO₂ to HfO₂, which should shift nothing, yet its vacuum step lies 0.41 ± 0.05 V from that of the stack with no layer, for an unknown cause. So the zero of these shifts is unsure by about that much, and those from the blank were mostly more negative than the measured ones.", "threshold_shift_of_all_cells_V": {"mean": -0.702, "standard_error": 0.07, "cells": 125, "mean_from_the_stack_with_no_layer": -0.285}, "r2SCAN": {"vacuum_step_hafnia_less_silica_eV": -2.338, "slab_gap_eV": 0.746, "highest_filled_state_shares": {"O": 0.97, "Si": 0.01, "Hf": 0.0, "Ce": 0.01, "Gd": 0.01}, "lowest_empty_state_shares": {"O": 0.02, "Si": 0.0, "Hf": 0.0, "Ce": 0.98, "Gd": 0.0}, "threshold_shift_V": 1.087, "largest_force_left_eV_per_angstrom": 0.257, "dopants": {"Ce": {"effective_coordination_number": 5.5, "oxygen_bond_angstrom": 2.268, "share_of_its_oxygens_on_Si": 0.23, "share_of_its_oxygens_on_Hf": 0.7}, "Gd": {"effective_coordination_number": 5.23, "oxygen_bond_angstrom": 2.277, "share_of_its_oxygens_on_Si": 0.52, "share_of_its_oxygens_on_Hf": 0.48}}, "Si_O_Si_bridges": 39, "oxygens_on_one_Si": 18, "O_O_bonds": 0}, "structure_from_the_learned_potentials": {"cell_angstrom": [10.5, 10.5, 31.0], "elements": "O O O O Si O O Si Si Si O O Si O O O O Si Si O O O O O Si Si O Si O O O O O Si Si Si O Si Si Si Si O O O O O O Si O O O O O O O O O O Si Si Si O O Si O O Si O O O Si O O O Hf O O Hf O O O Hf O O Hf O Hf Hf O O O O Hf Hf Hf O O O Hf Hf O O O O O O O Hf Hf Hf Hf O O Hf Hf O O O O Hf O O Hf Hf O Hf O Hf O O O Hf O O O O O O Hf O O O O O O O Ce O Gd Ce Gd O O Ce O Gd O Gd O O Gd O O O O O O O O O Ce Ce Ce O O O Gd", "tags": "010010111110011101101110100110101000000001110010011010100001000001101110212112121222212221121112211222222211111112221111121121121212121222221211111111111111111111111111111111111", "positions_angstrom": [[6.782, 2.084, 7.56], [0.118, 7.264, 10.2], [2.41, 1.189, 8.357], [6.141, 0.869, 5.32], [2.665, 2.136, 9.735], [6.708, 7.78, 6.588], [4.099, 6.727, 12.821], [8.704, 10.259, 11.625], [1.039, 3.348, 12.024], [0.521, 8.11, 11.535], [7.276, 9.658, 11.163], [4.824, 8.987, 5.441], [7.979, 6.825, 7.006], [1.52, 1.834, 15.58], [4.66, 5.845, 10.243], [9.455, 0.566, 15.686], [10.348, 5.186, 8.242], [2.988, 9.755, 10.585], [9.552, 6.376, 9.241], [9.706, 1.882, 7.962], [2.982, 0.88, 10.747], [1.98, 8.943, 11.621], [8.644, 5.506, 10.192], [5.014, 4.557, 7.757], [5.809, 10.374, 11.141], [10.426, 5.354, 6.626], [1.465, 5.712, 6.174], [8.368, 1.115, 14.546], [2.358, 9.249, 9.208], [2.702, 5.34, 8.452], [1.412, 2.914, 10.492], [10.083, 3.88, 6.07], [10.169, 4.19, 12.272], [9.359, 0.531, 8.797], [7.016, 2.098, 5.947], [4.957, 0.007, 6.048], [5.346, 5.989, 5.498], [6.513, 0.741, 8.417], [1.21, 9.049, 8.08], [5.143, 7.518, 6.108], [9.977, 2.309, 6.416], [5.529, 4.594, 12.444], [0.758, 7.222, 12.866], [8.846, 2.645, 14.378], [9.336, 6.486, 6.131], [7.905, 10.429, 8.435], [4.549, 9.342, 10.81], [2.366, 6.455, 7.325], [0.948, 1.643, 6.081], [6.682, 6.752, 11.801], [5.949, 0.965, 9.912], [7.331, 5.355, 7.196], [9.818, 9.124, 11.829], [8.602, 1.874, 5.607], [3.78, 3.32, 9.597], [1.222, 7.476, 7.87], [6.362, 3.542, 5.547], [3.753, 7.246, 6.971], [2.174, 0.802, 6.761], [5.24, 6.106, 11.794], [5.979, 4.816, 6.477], [10.334, 9.829, 8.356], [5.356, 10.391, 7.646], [4.13, 4.898, 9.073], [1.809, 9.721, 6.733], [8.46, 0.428, 13.083], [2.162, 1.579, 14.099], [3.577, 0.885, 5.94], [9.315, 0.743, 10.429], [4.239, 6.947, 17.345], [5.477, 5.994, 16.978], [8.545, 7.534, 8.326], [7.615, 5.483, 23.853], [0.22, 4.507, 20.62], [2.363, 6.602, 24.15], [2.333, 6.83, 21.964], [4.286, 1.48, 20.023], [9.365, 1.351, 24.151], [7.775, 9.557, 20.248], [7.613, 8.009, 23.661], [5.788, 3.994, 21.685], [4.113, 4.019, 25.25], [4.105, 2.762, 23.667], [5.863, 7.975, 25.613], [2.363, 1.354, 24.151], [7.354, 6.965, 19.811], [5.865, 6.601, 24.145], [4.112, 9.268, 25.248], [2.366, 5.168, 25.68], [2.639, 0.331, 18.075], [2.521, 9.396, 21.736], [0.61, 8.009, 23.664], [7.387, 8.077, 21.546], [2.557, 0.303, 20.203], [4.082, 2.883, 21.507], [5.866, 5.167, 25.674], [0.611, 2.76, 23.669], [4.165, 9.383, 19.799], [5.907, 0.186, 20.226], [5.864, 1.351, 24.15], [9.364, 2.724, 25.622], [2.361, 7.976, 25.619], [5.863, 10.415, 25.677], [2.364, 10.417, 25.678], [4.113, 0.236, 23.858], [7.613, 2.759, 23.666], [10.173, 6.884, 15.612], [0.404, 5.511, 13.845], [7.513, 2.762, 21.442], [0.77, 2.812, 21.523], [4.09, 8.095, 21.511], [5.757, 9.299, 21.778], [7.054, 1.868, 19.686], [0.613, 9.264, 25.249], [7.614, 9.264, 25.247], [9.364, 10.414, 25.678], [4.476, 2.222, 16.932], [2.397, 1.482, 22.06], [5.853, 6.743, 21.975], [10.071, 2.611, 16.073], [9.248, 7.046, 21.773], [7.614, 0.234, 23.86], [2.342, 5.419, 20.276], [5.756, 5.371, 20.18], [9.363, 7.972, 25.616], [9.332, 5.788, 19.97], [9.607, 8.826, 17.82], [7.615, 4.017, 25.246], [2.413, 4.083, 21.841], [9.362, 5.166, 25.676], [8.794, 5.605, 13.942], [0.614, 4.016, 25.253], [8.324, 3.406, 16.907], [5.862, 2.727, 25.618], [7.89, 4.487, 20.452], [0.614, 0.233, 23.859], [0.616, 5.481, 23.86], [2.362, 2.726, 25.623], [9.365, 6.6, 24.147], [4.105, 8.011, 23.664], [9.387, 1.98, 21.901], [4.112, 5.485, 23.859], [4.472, 9.134, 15.276], [4.014, 4.144, 19.882], [6.918, 1.079, 15.335], [9.393, 5.928, 18.005], [7.72, 8.609, 18.1], [1.726, 2.21, 19.852], [6.584, 2.158, 17.474], [0.663, 8.392, 21.319], [3.954, 4.675, 13.995], [4.078, 6.628, 20.11], [1.112, 1.98, 12.932], [1.109, 6.504, 17.036], [6.828, 7.002, 16.768], [0.591, 10.303, 17.259], [2.643, 0.027, 14.004], [4.904, 0.704, 14.493], [2.248, 6.184, 14.922], [1.994, 4.426, 12.843], [4.011, 9.102, 17.457], [5.929, 1.472, 22.014], [0.773, 9.894, 19.832], [0.804, 6.887, 19.733], [5.975, 4.982, 18.193], [0.323, 1.929, 17.767], [3.556, 2.445, 14.089], [6.128, 10.28, 18.122], [5.396, 5.112, 15.634], [2.007, 4.878, 18.258], [2.646, 2.611, 17.832], [2.872, 8.213, 14.179], [8.42, 5.449, 16.013], [1.962, 8.581, 16.515], [0.229, 4.456, 15.661], [5.528, 0.549, 12.548], [7.885, 4.972, 12.058]]}, "structure_after_r2SCAN": {"cell_angstrom": [10.5, 10.5, 31.0], "elements": "O O O O Si O O Si Si Si O O Si O O O O Si Si O O O O O Si Si O Si O O O O O Si Si Si O Si Si Si Si O O O O O O Si O O O O O O O O O O Si Si Si O O Si O O Si O O O Si O O O Hf O O Hf O O O Hf O O Hf O Hf Hf O O O O Hf Hf Hf O O O Hf Hf O O O O O O O Hf Hf Hf Hf O O Hf Hf O O O O Hf O O Hf Hf O Hf O Hf O O O Hf O O O O O O Hf O O O O O O O Ce O Gd Ce Gd O O Ce O Gd O Gd O O Gd O O O O O O O O O Ce Ce Ce O O O Gd", "tags": "010010111110011101101110100110101000000001110010011010100001000001101110212112121222212221121112211222222211111112221111121121121212121222221211111111111111111111111111111111111", "positions_angstrom": [[6.782, 2.084, 7.56], [0.131, 7.198, 10.146], [2.41, 1.189, 8.357], [6.141, 0.869, 5.32], [2.68, 2.108, 9.704], [6.708, 7.78, 6.588], [4.104, 6.601, 12.738], [8.703, 10.166, 11.561], [0.967, 3.14, 11.89], [0.518, 8.02, 11.474], [7.255, 9.602, 11.122], [4.824, 8.987, 5.441], [7.979, 6.825, 7.006], [1.593, 1.586, 15.451], [4.692, 5.902, 10.17], [9.561, 0.336, 15.531], [10.348, 5.186, 8.242], [2.989, 9.738, 10.586], [9.538, 6.356, 9.204], [9.706, 1.882, 7.962], [2.991, 0.864, 10.749], [1.975, 8.855, 11.584], [8.607, 5.476, 10.123], [5.014, 4.557, 7.757], [5.817, 10.384, 11.15], [10.426, 5.354, 6.626], [1.465, 5.712, 6.174], [8.396, 0.937, 14.486], [2.366, 9.249, 9.203], [2.702, 5.34, 8.452], [1.337, 2.782, 10.36], [10.083, 3.88, 6.07], [10.095, 3.952, 12.149], [9.359, 0.531, 8.797], [7.016, 2.098, 5.947], [4.957, 0.007, 6.048], [5.346, 5.989, 5.498], [6.513, 0.741, 8.417], [1.21, 9.049, 8.08], [5.143, 7.518, 6.108], [9.977, 2.309, 6.416], [5.44, 4.437, 12.218], [0.773, 7.062, 12.763], [8.797, 2.51, 14.43], [9.336, 6.486, 6.131], [7.905, 10.429, 8.435], [4.546, 9.341, 10.866], [2.366, 6.455, 7.325], [0.948, 1.643, 6.081], [6.722, 6.596, 11.845], [5.952, 0.971, 9.915], [7.331, 5.355, 7.196], [9.813, 9.025, 11.772], [8.602, 1.874, 5.607], [3.764, 3.331, 9.63], [1.222, 7.476, 7.87], [6.362, 3.542, 5.547], [3.753, 7.246, 6.971], [2.174, 0.802, 6.761], [5.265, 6.017, 11.718], [5.979, 4.816, 6.477], [10.334, 9.829, 8.356], [5.356, 10.391, 7.646], [4.13, 4.898, 9.073], [1.809, 9.721, 6.733], [8.508, 0.317, 13.02], [2.157, 1.353, 13.921], [3.577, 0.885, 5.94], [9.314, 0.712, 10.434], [4.176, 6.229, 16.959], [5.532, 5.401, 16.724], [8.545, 7.534, 8.326], [7.822, 4.722, 23.495], [0.387, 3.836, 20.286], [2.571, 5.841, 23.791], [2.52, 6.141, 21.622], [4.534, 0.802, 19.724], [9.573, 0.59, 23.793], [8.026, 8.862, 19.99], [7.82, 7.248, 23.303], [5.966, 3.269, 21.332], [4.321, 3.258, 24.891], [4.312, 2.001, 23.308], [6.071, 7.214, 25.254], [2.57, 0.592, 23.793], [7.479, 6.281, 19.516], [6.073, 5.84, 23.786], [4.32, 8.507, 24.889], [2.574, 4.407, 25.321], [2.846, -0.216, 17.777], [2.709, 8.714, 21.415], [0.818, 7.248, 23.305], [7.565, 7.363, 21.228], [2.782, -0.349, 19.885], [4.241, 2.198, 21.178], [6.074, 4.406, 25.315], [0.819, 1.998, 23.31], [4.325, 8.718, 19.519], [6.113, -0.518, 19.92], [6.072, 0.59, 23.791], [9.572, 1.962, 25.263], [2.568, 7.214, 25.261], [6.071, 9.654, 25.318], [2.572, 9.656, 25.319], [4.32, -0.525, 23.499], [7.82, 1.998, 23.307], [10.181, 6.533, 15.373], [0.388, 5.292, 13.664], [7.712, 2.055, 21.122], [0.956, 2.16, 21.204], [4.265, 7.408, 21.184], [5.947, 8.57, 21.44], [7.275, 1.152, 19.399], [0.821, 8.503, 24.89], [7.822, 8.502, 24.888], [9.572, 9.653, 25.32], [4.616, 1.748, 16.616], [2.594, 0.786, 21.731], [6.036, 6.016, 21.655], [10.181, 2.308, 16.021], [9.436, 6.336, 21.405], [7.822, -0.527, 23.501], [2.513, 4.756, 19.954], [5.937, 4.698, 19.914], [9.57, 7.211, 25.257], [9.48, 5.111, 19.656], [9.903, 8.262, 17.522], [7.823, 3.256, 24.888], [2.591, 3.416, 21.528], [9.57, 4.405, 25.317], [8.765, 5.363, 13.744], [0.822, 3.255, 24.894], [8.499, 3.07, 16.938], [6.07, 1.966, 25.259], [8.051, 3.795, 20.111], [0.822, -0.528, 23.5], [0.823, 4.72, 23.501], [2.57, 1.965, 25.265], [9.573, 5.839, 23.788], [4.313, 7.25, 23.305], [9.592, 1.289, 21.558], [4.32, 4.724, 23.5], [4.522, 8.817, 15.02], [4.167, 3.477, 19.557], [6.994, 0.792, 15.317], [9.436, 5.546, 17.738], [7.987, 7.984, 17.859], [2.004, 1.595, 19.599], [6.693, 1.879, 17.336], [0.853, 7.743, 20.987], [3.931, 4.406, 13.814], [4.271, 5.958, 19.784], [1.05, 1.778, 12.818], [1.125, 6.105, 16.789], [6.782, 6.525, 16.662], [0.743, 9.882, 16.994], [2.61, -0.205, 13.876], [4.903, 0.494, 14.519], [2.229, 5.854, 14.72], [1.944, 4.224, 12.662], [4.227, 8.468, 17.183], [6.17, 0.746, 21.694], [0.986, 9.298, 19.526], [0.984, 6.246, 19.417], [6.048, 4.331, 17.896], [0.452, 1.52, 17.653], [3.526, 2.229, 13.894], [6.313, 9.489, 17.894], [5.695, 4.559, 15.346], [2.106, 4.285, 17.956], [2.767, 2.145, 17.592], [2.837, 7.982, 13.98], [8.369, 4.958, 15.732], [2.08, 8.135, 16.228], [0.239, 4.137, 15.434], [5.619, 0.603, 12.544], [7.816, 4.669, 11.86]]}, "run_times": ["melt and quench of 2 cells with the learned potential PET-MAD, 64 runs (177 atoms): 2,506 to 5,642 s each on 4 vCPUs (AMD EPYC, Intel Xeon).", "r²SCAN relaxation in VASP, 128 runs (177 atoms): 2,319 to 20,330 s each on 16 vCPUs (AMD EPYC, Intel Xeon).", "HSE06 single point in VASP, 4 runs (177 atoms): 1,984 to 5,320 s each on 16 vCPUs (AMD EPYC)."]}